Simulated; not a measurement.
{"formula": "Ta3N5", "space_group": "Cmcm", "property": "a dopant's or impurity's charge states, levels and formation energy", "of": {"defect": "interstitial As"}, "series": ["Guests between the atoms in Ta3N5 (Cmcm)", "As between the atoms in different crystals"], "results": {"r²SCAN": {"method": {"name": "r²SCAN supercell at one k-point, searched from several starting structures in PBEsol, with more supplied afterwards, corrected for its size, and set against HSE06's band edges, with the energies of the states that are stable or nearly so from a larger supercell of 160 atoms", "program": "VASP 6.6.1 for the supercells and the alignment of the band edges, and our DFT code for the host's permittivities, gap in HSE06 and competing phases, with our own scripts for the search, the relaxations and the size correction", "known_error": "As it's run here, against 10 measured levels of interstitials (all in Si or Ge), this method was 0.08 eV off on average, or 7% of the gap (18% at worst), where guessing mid-gap is 27% off. Any that it didn't find in the gap (2) count as at its edge. That passed our mark. The tests of the method as it's run here weren't blind: the calculation, and our rules for which values count, were refined after results on those cases had been seen, though nothing was fitted to them. Formation energies were checked only for 8 interstitial 3d metals in Si, and were 0.43 eV (16%) from measured ones on average, and mostly too low.", "formation_energies": "They are VASP's, all lowered by 0.07 eV, which is our DFT code's difference from it on single points at a charge of +3, each with its own elements. That is because VASP's PAW files here are lighter."}, "values": {"host_band_gap_in_HSE06_eV": 2.27, "stable_charges": [5, 3, 1, -1], "further_charges_may_be_stable": true, "transition_levels": [{"charges": "+5/+3", "above_valence_band_eV": 0.51, "below_conduction_band_eV": 1.77}, {"charges": "+3/+1", "above_valence_band_eV": 1.67, "below_conduction_band_eV": 0.6}, {"charges": "+1/-1", "above_valence_band_eV": 2.06, "below_conduction_band_eV": 0.21}], "formation_energy_with_fermi_level_at_valence_band_top_eV": {"+5": -3.06, "+3": -2.05, "+2": 0.0, "+1": 1.29, "-1": 5.42, "-2": 8.55, "-3": 10.84}, "formation_energy_with_fermi_level_in_mid_gap_eV": 1.36, "growth_for_these_energies": {"favours_the_defect": "most", "chemical_potentials_from_elements_at_0_K_eV": {"As": 0.0}, "in_equilibrium_with": ["elemental As"]}, "capture_of_a_carrier": {"charge_before": 1, "captures": "hole", "zero_phonon_line_eV": 1.3, "relaxation_energy_eV": 0.6, "mean_phonon_energy_meV": 52, "huang_rhys_factor": 11.4, "classical_barrier_to_nonradiative_capture_eV": 0.2, "emission_peak_if_radiative_eV": 0.7, "emission_width_at_300_K_eV": 0.47}}, "bader_charges": {"method": "Bader's partition of r²SCAN's density in our DFT code, on VASP's structures and spins, in units of e. They are usually much smaller than formal charges.", "by_the_cell's_charge": {"+5": {"guest": 2.31, "nearest_neighbours": [{"element": "N", "count": 5, "mean_charge": -1.55, "in_the_perfect_crystal": -1.62}]}, "+3": {"guest": 1.4, "nearest_neighbours": [{"element": "N", "count": 3, "mean_charge": -1.61, "in_the_perfect_crystal": -1.59}]}, "+1": {"guest": 0.61, "nearest_neighbours": [{"element": "N", "count": 2, "mean_charge": -1.56, "in_the_perfect_crystal": -1.56}]}, "−1": {"guest": -0.21, "nearest_neighbours": [{"element": "Ta", "count": 1, "mean_charge": 2.52, "in_the_perfect_crystal": 2.69}, {"element": "N", "count": 1, "mean_charge": -1.42, "in_the_perfect_crystal": -1.56}]}}}, "second_code": {"method": "Our DFT code repeated the stable states in r²SCAN as single points on VASP's structures and spins, with its own PAW files and its own energies of the elements. It then searched each for a lower electronic state, with the spin free and the atoms held. The structures, the band edges, any change in a larger supercell and any hydrogen-like estimate are taken from the first calculation, so those aren't checked.", "levels_above_valence_band": {"(+5/+3)": {"VASP_eV": 0.51, "dft_eV": 0.5, "difference_as_percent_of_the_gap": -0.4}, "(+3/+1)": {"VASP_eV": 1.67, "dft_eV": 1.68, "difference_as_percent_of_the_gap": 0.5}, "(+1/−1)": {"VASP_eV": 2.06, "dft_eV": 2.07, "difference_as_percent_of_the_gap": 0.3}}, "formation_energy_from_the_elements_in_mid_gap": {"VASP_eV": 1.43, "dft_eV": 1.35, "difference_as_percent": -5.0}, "search_by_charge": {"+5": "It found no state more than 0.05 eV lower.", "+3": "It found no state more than 0.05 eV lower.", "+1": "It found no state more than 0.05 eV lower.", "−1": "It found no state more than 0.05 eV lower."}}}, "HSE06": {"method": {"name": "HSE06 supercell at one k-point, with the atoms relaxed from where r²SCAN left them after a search in PBEsol, and from the structures that were supplied afterwards, and corrected for its size, with r²SCAN's changes of energy in a larger supercell of 160 atoms", "program": "Our DFT code, after the semilocal runs in VASP 6.6.1, with our own scripts for the search, the relaxations and the size correction", "known_error": "As it's run here, against 9 measured levels of interstitials (all in Si or Ge), this method was 0.13 eV off on average, or 12% of the gap (28% at worst), where guessing mid-gap is 26% off. Any that it didn't find in the gap (2) count as at its edge. That missed our pass mark, since it lacked over a fifth of the levels. It gave no value for 1 more. The tests of the method as it's run here weren't blind: the calculation, and our rules for which values count, were refined after results on those cases had been seen, though nothing was fitted to them."}, "values": {"host_band_gap_eV": 2.27, "stable_charges": [5, 3, 1, -1], "further_charges_may_be_stable": true, "transition_levels": [{"charges": "+5/+3", "above_valence_band_eV": 0.54, "below_conduction_band_eV": 1.73}, {"charges": "+3/+1", "above_valence_band_eV": 1.76, "below_conduction_band_eV": 0.51}, {"charges": "+1/-1", "above_valence_band_eV": 2.15, "below_conduction_band_eV": 0.13}]}}, "DD-RSH-CAM": {"method": {"name": "DD-RSH-CAM supercell at one k-point, with the atoms relaxed from where r²SCAN left them after a search in PBEsol, and from the structures that were supplied afterwards, and corrected for its size, with r²SCAN's changes of energy in a larger supercell of 160 atoms", "program": "Our DFT code, after the semilocal runs in VASP 6.6.1, with our own scripts for the search, the relaxations and the size correction", "known_error": "As it's run here, against 9 measured levels of interstitials (all in Si or Ge), this method was 0.23 eV off on average, or 20% of the gap (54% at worst), and mostly too high, where guessing mid-gap is 26% off. Any that it didn't find in the gap (2) count as at its edge. That missed our pass mark, since it lacked over a fifth of the levels. It gave no value for 1 more. The tests of the method as it's run here weren't blind: the calculation, and our rules for which values count, were refined after results on those cases had been seen, though nothing was fitted to them."}, "values": {"host_band_gap_eV": 2.31, "stable_charges": [5, 3, 1, -1], "further_charges_may_be_stable": true, "transition_levels": [{"charges": "+5/+3", "above_valence_band_eV": 0.6, "below_conduction_band_eV": 1.71}, {"charges": "+3/+1", "above_valence_band_eV": 1.81, "below_conduction_band_eV": 0.5}, {"charges": "+1/-1", "above_valence_band_eV": 2.2, "below_conduction_band_eV": 0.11}]}}}, "agreement": "The functionals r²SCAN, HSE06 and DD-RSH-CAM agree that this defect can turn positive (a donor level) or negative (an acceptor level), and that it is stable at a charge of +5, +3, +1 and −1. A level counts here however deep it is, and needn't dope the crystal. Further charges may be stable in each. Of the levels that can be compared, (+5/+3) differs most: r²SCAN, HSE06 and DD-RSH-CAM put it 22%, 24% and 26% of the way up their gaps, and differ by 4% of the gap. These results aren't independent: they share the structures that were supplied, the hybrids otherwise start from r²SCAN's structures and spins, or from each other's, and try no other charge, and r²SCAN takes HSE06's band edges.", "formation_energy_from_the_elements_in_mid_gap": {"about": "The guest comes from its element at 0 K, and any atom that it replaces returns to its own, so no compound limits their chemical potentials. The Fermi level is in the middle of HSE06's gap, and each method has its own lowest charge there. The elements have r²SCAN's structures and magnetic orders in each method, but for weak moments and moves worth under 0.05 eV, and any change that r²SCAN found in a larger supercell is added in each. Unless it's noted otherwise, the r²SCAN and rev-vdW-DF2 values are VASP's, shifted by our DFT code's difference from it on single points in r²SCAN. The HSE06 value comes from the same code and supercells as its levels, with no dispersion forces. The rev-vdW-DF2 value comes from single points in VASP on r²SCAN's structures and spins, at each charge within 0.5 eV of the lowest in r²SCAN. HSE06's and rev-vdW-DF2's formation energies haven't been checked against measurements.", "r²SCAN": {"program": "VASP, shifted towards our DFT code", "charge": 3, "energy_eV": 1.35}, "HSE06": {"program": "our DFT code", "charge": 3, "energy_eV": 1.08, "by_charge_with_fermi_level_at_valence_band_top_eV": {"+5": -3.41, "+3": -2.33, "+1": 1.19, "−1": 5.48}}, "rev-vdW-DF2": {"program": "VASP, shifted towards our DFT code", "charge": 3, "energy_eV": 1.26}, "agreement": {"on_the_sign": "they agree", "spread_eV": 0.27, "spread_as_percent_of_the_mean_size": 22}}, "explaining_quantities": {"about": "These are for the first supercell, and the charges that came out stable, except those whose energy is only an estimate. Each functional relaxes from the last one's structure, and stops once it's predicted to gain under 8 meV more (16 in r²SCAN, after its first step), so distances may be a few hundredths of an Å off its own minimum, or still the last one's. One k-point can split bonds that should be equal, by as much as 6% for a soft centre in a narrow gap, and so a splitting of that size doesn't show a real distortion. A guest's move off its site may be false too. Orbitals are Kohn–Sham ones at the supercell's one k-point, which misses the band edges, and count from that functional's own valence-band top with no correction for the cell's charge, so they aren't transition levels. The nearest atoms needn't all be bonded.", "host_band_edges_on_r²SCAN's_structure_with_the_mean_potentials_aligned": {"r²SCAN": {"valence_band_top_eV": 0.0, "conduction_band_bottom_eV": 1.58}, "HSE06": {"valence_band_top_eV": -0.42, "conduction_band_bottom_eV": 1.85}}, "host_static_permittivity_in_r²SCAN_principal_values": [33.6, 38.1, 57.0], "r²SCAN": {"moments_and_shares": "within VASP's atomic spheres", "by_charge": {"+5": {"no_atom_moved_in_this_functional": true, "nearest_atoms_Å": {"N": [1.8, 1.87, 1.91, 1.98, 2.02]}, "largest_move_of_a_host_atom_Å": 3.02, "the_cell's_moment_μB": 0, "highest_filled_orbital": {"eV": -0.27, "percent_on_the_guest": 0}, "lowest_empty_orbital": {"eV": 1.63, "percent_on_the_guest": 6}}, "+3": {"nearest_atoms_Å": {"N": [1.9, 1.9, 2.01, 2.82]}, "largest_move_of_a_host_atom_Å": 0.34, "the_cell's_moment_μB": 0, "highest_filled_orbital": {"eV": -0.3, "percent_on_the_guest": 8}, "lowest_empty_orbital": {"eV": 2.02, "percent_on_the_guest": 0}}, "+1": {"nearest_atoms_Å": {"N": [2.01, 2.01, 2.73], "Ta": [2.53]}, "largest_move_of_a_host_atom_Å": 0.33, "the_cell's_moment_μB": 0, "highest_filled_orbital": {"eV": 0.59, "percent_on_the_guest": 22}, "lowest_empty_orbital": {"eV": 2.02, "percent_on_the_guest": 0}}, "-1": {"nearest_atoms_Å": {"N": [2.04, 2.54], "Ta": [2.46, 2.52]}, "largest_move_of_a_host_atom_Å": 0.61, "the_cell's_moment_μB": 0, "highest_filled_orbital": {"eV": 0.62, "percent_on_the_guest": 26}, "lowest_empty_orbital": {"eV": 2.06, "percent_on_the_guest": 0}}}}, "HSE06": {"moments_and_shares": "Hirshfeld's and Voronoi's, in our DFT code", "by_charge": {"+5": {"nearest_atoms_Å": {"N": [1.8, 1.87, 1.91, 1.98, 2.02]}, "largest_move_of_a_host_atom_Å": 3.01, "the_cell's_moment_μB": 0, "highest_filled_orbital": {"eV": -0.27, "percent_on_the_guest": 0}, "lowest_empty_orbital": {"eV": 2.38, "percent_on_the_guest": 5}}, "+3": {"nearest_atoms_Å": {"N": [1.89, 1.89, 2.0, 2.84]}, "largest_move_of_a_host_atom_Å": 0.35, "the_cell's_moment_μB": 0, "highest_filled_orbital": {"eV": -0.25, "percent_on_the_guest": 13}, "lowest_empty_orbital": {"eV": 2.75, "percent_on_the_guest": 0}}, "+1": {"nearest_atoms_Å": {"N": [1.99, 2.0, 2.74], "Ta": [2.54]}, "largest_move_of_a_host_atom_Å": 0.33, "the_cell's_moment_μB": 0, "highest_filled_orbital": {"eV": 0.78, "percent_on_the_guest": 25}, "lowest_empty_orbital": {"eV": 2.73, "percent_on_the_guest": 1}}, "-1": {"nearest_atoms_Å": {"N": [2.0, 2.54], "Ta": [2.47, 2.52]}, "largest_move_of_a_host_atom_Å": 0.57, "the_cell's_moment_μB": 0, "highest_filled_orbital": {"eV": 0.79, "percent_on_the_guest": 31}, "lowest_empty_orbital": {"eV": 2.78, "percent_on_the_guest": 1}}}}, "DD-RSH-CAM": {"moments_and_shares": "Hirshfeld's and Voronoi's, in our DFT code", "by_charge": {"+5": {"nearest_atoms_Å": {"N": [1.79, 1.87, 1.9, 1.98, 2.02]}, "largest_move_of_a_host_atom_Å": 3.02, "the_cell's_moment_μB": 0, "highest_filled_orbital": {"eV": -0.27, "percent_on_the_guest": 0}, "lowest_empty_orbital": {"eV": 2.42, "percent_on_the_guest": 4}}, "+3": {"nearest_atoms_Å": {"N": [1.87, 1.87, 1.98], "Ta": [2.85]}, "largest_move_of_a_host_atom_Å": 0.36, "the_cell's_moment_μB": 0, "highest_filled_orbital": {"eV": -0.18, "percent_on_the_guest": 18}, "lowest_empty_orbital": {"eV": 2.79, "percent_on_the_guest": 0}}, "+1": {"nearest_atoms_Å": {"N": [1.98, 1.98, 2.76], "Ta": [2.53]}, "largest_move_of_a_host_atom_Å": 0.33, "the_cell's_moment_μB": 0, "highest_filled_orbital": {"eV": 0.79, "percent_on_the_guest": 24}, "lowest_empty_orbital": {"eV": 2.77, "percent_on_the_guest": 1}}, "-1": {"nearest_atoms_Å": {"N": [2.0, 2.53], "Ta": [2.48, 2.53]}, "largest_move_of_a_host_atom_Å": 0.57, "the_cell's_moment_μB": 0, "highest_filled_orbital": {"eV": 0.84, "percent_on_the_guest": 32}, "lowest_empty_orbital": {"eV": 2.81, "percent_on_the_guest": 1}}}}}, "structure": {"host": {"relaxed_in": "r²SCAN", "relaxed_by": "our DFT code", "cell": {"a": 3.872, "b": 10.262, "c": 10.298}, "sites": [["Ta", "4c", 0, 0.1966, 0.25], ["Ta", "8f", 0, 0.1334, 0.56], ["N", "4c", 0, 0.763, 0.25], ["N", "8f", 0, 0.047, 0.1187], ["N", "8f", 0, 0.3079, 0.0741]], "starting_structure": "a measured one from the Crystallography Open Database"}, "defect_in_r²SCAN": {"supercell_vectors_Å": [[0.0, -10.262, 0.0], [0.0, 0.0, 10.298], [-9.681, -5.131, 0.0]], "the_16_nearest_atoms_from_the_guest_by_charge_Å": {"+5": [["N", 0.0, 0.85, 1.59], ["N", -1.74, -0.55, -0.42], ["N", 1.75, -0.36, -0.67], ["N", 0.26, 1.77, -0.85], ["N", 0.06, -1.72, 1.07], ["N", 0.0, -1.41, -2.42], ["Ta", 0.01, 2.77, 1.07], ["Ta", 0.03, -0.66, 3.02], ["Ta", 1.92, 1.15, -2.21], ["Ta", -1.87, -2.45, 1.04], ["Ta", 1.92, -2.52, 1.12], ["Ta", -1.89, -1.86, -2.18], ["Ta", 1.88, -1.99, -2.18], ["Ta", -3.75, -0.03, -0.23], ["N", -1.88, -1.39, 2.99], ["N", 1.95, -1.39, 3.0]], "+3": [["N", -1.6, 0.63, 0.81], ["N", 1.6, 0.64, 0.81], ["N", 0.0, -1.64, 1.16], ["N", -1.99, 0.65, -1.89], ["N", 2.0, 0.65, -1.89], ["Ta", 2.04, -1.29, 1.52], ["Ta", -2.05, -1.3, 1.52], ["N", 0.0, 2.89, -0.57], ["N", -0.01, -1.84, -2.41], ["N", 1.93, -2.28, -0.56], ["N", -1.94, -2.29, -0.55], ["Ta", 1.98, 2.25, -0.63], ["Ta", -1.99, 2.25, -0.63], ["Ta", -0.01, -3.02, -0.62], ["Ta", 1.95, -1.23, -2.51], ["Ta", -1.95, -1.23, -2.52]], "+1": [["N", 1.47, 0.35, 1.31], ["N", 1.47, 0.36, -1.33], ["Ta", 1.41, 2.1, -0.02], ["N", -2.35, 0.35, 1.34], ["N", -2.35, 0.36, -1.36], ["N", -0.47, -2.14, 1.87], ["N", -0.47, -2.13, -1.89], ["Ta", 1.49, -1.55, 1.97], ["Ta", 1.49, -1.55, -1.98], ["N", -0.5, 2.9, -0.02], ["N", 1.48, -2.66, -0.01], ["Ta", -2.37, 1.95, -0.01], ["Ta", -0.48, -3.28, -0.01], ["Ta", -2.4, -1.5, 1.96], ["Ta", -2.4, -1.5, -1.99], ["N", -2.39, -2.54, -0.01]], "-1": [["N", 2.02, 0.1, 0.21], ["Ta", 1.46, -1.78, 0.86], ["Ta", 1.46, 1.72, -1.12], ["N", -2.52, 0.11, 0.3], ["Ta", 1.34, 0.96, 2.03], ["N", -0.56, -2.49, 0.82], ["N", -0.54, 2.57, -1.13], ["N", 1.49, 0.15, -2.47], ["N", -0.58, 1.65, 2.36], ["Ta", -2.46, 1.7, -1.08], ["N", 1.42, -0.86, 2.72], ["Ta", -2.48, -1.78, 0.93], ["N", 1.4, 2.79, 0.72], ["N", 1.43, -2.84, -1.06], ["N", -2.43, 0.14, -2.4], ["Ta", -2.47, 1.0, 2.16]]}}}, "notes": {"on all the methods": ["Charges from +5 to −3 were calculated, in a supercell of 80 atoms whose images lie 10.3 Å apart. There, at one mean-value k-point, away from Γ, VASP relaxed 103 defect structures with PBEsol, and then, with r²SCAN, the best at each charge that the defect held. A relaxation stops, often at its first step in the second functional, once it is predicted to gain under 4 meV more in the first or 8 meV in the second (16 after its first step), and that gain is counted. One that runs out of steps may have up to 50 meV left. The size correction (after Kumagai and Oba) uses a static permittivity of 34 to 57 by axis. Of the structures in PBEsol, 48 began from random places, at charges of +3, +2, +1 and −1, and five of these came to no usable end. Where PBEsol left other forms near the best there, the lowest few were relaxed in r²SCAN too. Last, nine in PBEsol began from the best structure of a nearby charge. That stage found no clearly lower state that is counted. Since the first supercell's size can decide between close structures, one more of them, at a charge of +1, was relaxed in r²SCAN in a larger one too. No clearly lower state came of that. After all that, two more structures were supplied, since other runs of ours suggested a lower state or a further stable charge. At +5 and +4 there were two that we had reached by relaxations, at this charge or others, from a starting structure with the guest in a host atom's place and that atom beside it. Each was relaxed in r²SCAN in the first supercell and, if it was sound there, in the larger one, which decides. At +5 and +4 it gave the only state that the defect holds by itself in r²SCAN. This study's search in PBEsol hadn't reached +5 and +4. Each form that we had reached so was also tried in PBEsol at any nearby charge where it seemed promising, and only the best were supplied.", "But for what was supplied, only its likeliest places and some random ones were calculated, so a lower one may have been missed.", "A guest that takes a host atom's site, and leaves that atom between the others, can count as this defect too, but the search often misses such forms. The values aren't compared with those of the two as separate defects, which may cost less.", "At a charge of +5 it has in effect taken one Ta's site in the first supercell, so the atom without a site is the host's.", "Only the nearest neighbours are listed, so longer bonds may be left out.", "Every value leaves out spin–orbit coupling, which in r²SCAN hardly changes the host's gap.", "The host was relaxed with its symmetry kept. On a coarser k-mesh that both codes took, VASP's gap with the supercell's PAW files differs from our DFT code's in HSE06 by −0.074 eV (−3.2%), and in DD-RSH-CAM by −0.147 eV (−6.4%). The conduction-band bottom is set by our DFT code's gap, so depths below it from VASP's cells would change by as much against VASP's own.", "DD-RSH-CAM's share of exact exchange comes from the electronic permittivity in r²SCAN, and wasn't made self-consistent. Fitted to the screening in the random-phase approximation on r²SCAN's bands, its inverse range is 1.43 Å⁻¹.", "The search can still miss a lower structure. In 91 settled defects of a random sample, twelve further random starting structures at each charge that they held lowered the least energy at some Fermi level by over 0.1 eV in 11, in r²SCAN's first supercell. The median of those falls was 0.4 eV (17% of the gap), and the largest 1.9 eV. Counting unstable charges too, 27 of 424 states fell by over 0.1 eV. This record's values include no such further random structures.", "To scale any error here, 0.1 eV is 4.4% of this crystal's gap in HSE06. The tests and other runs of ours that the methods' notes cite mostly used earlier builds of the programs."], "on r²SCAN": ["Aligned by the mean electrostatic potential, HSE06's valence-band top lies 0.42 eV below r²SCAN's, and its conduction-band bottom 0.26 eV above r²SCAN's, whose gap is 1.58 eV with the supercell's settings. Unless it is said below, a deep level stays put while those edges move, so its depth changes by that edge's shift.", "With r²SCAN, VASP also relaxed the states that are stable or nearly so in a larger supercell, of 160 atoms whose images lie 12.9 Å apart, and corrected them likewise. That changed their energies by +0.15 eV at +5, +0.02 eV at +4, +0.03 eV at +3, −0.03 eV at +2, −0.03 eV at +1, 0.00 eV at 0 and −0.03 eV at −1. The results include those changes, while the structures and the relaxation that follows a capture are the first cell's. Any other charge takes the change of the nearest one that was repeated. Counting from the valence-band top, the first cell alone gave (+5/+3) at 0.57 eV; (+3/+1) at 1.70 eV; (+1/−1) at 2.06 eV.", "Where one more hole or electron leaves the structure and the other spins much as they were, the number of such carriers that are taken to move with their band edge grows by at most one, and beyond the stable charges it doesn't fall. ", "The level (+5/+3) takes more than one electron at once (negative U), and there the charge +4 lies 1.02 eV higher. The level (+3/+1) takes more than one electron at once (negative U), and there the charge +2 lies 0.38 eV higher. The level (+1/−1) takes more than one electron at once (negative U), and there the charge 0 lies 0.21 eV higher by a hydrogen-like estimate.", "At a charge of −1, it has 1 N at 2.04 Å and 1 Ta at 2.46 Å. At a charge of +1, it has 2 N at 2.01 Å. At a charge of +3, it has 3 N at 1.90 to 2.01 Å. At a charge of +5, it has 5 N at 1.80 to 2.02 Å, and one Ta atom has moved 3.0 Å away from it.", "At a charge of +1 the defect can capture a hole from the valence-band top, which frees 1.30 eV. The atoms then move, by 2.3 amu^½ Å in mass-weighted distance, and give 0.60 eV to phonons, so the emission peaks at 0.70 eV. Of that relaxation, 0.17 eV is the correction for the cell's size, mostly for the ions' polarisation beyond it. The motion and its forces are only those within the cell. By the forces that set off that motion, the phonons' mean energy is 52 meV, and so the Huang–Rhys factor is 11. That makes the band 0.42 eV wide at half its height in the cold, and 0.47 eV at 300 K. The two states' parabolas cross 0.20 eV up, which is the classical barrier to capture without light. Any error in HSE06's gap passes into these energies. This capture is at the level (+2/+1), 1.30 eV above the valence-band top and 0.98 eV below the conduction-band bottom. That isn't among the levels above, since the state at a charge of +2 misses being stable by 0.38 eV where it comes nearest. In that state, with one unpaired electron and 33% of the atoms' spin on one As, it has 2 N at 1.98 Å. Stiff modes rule the phonons' mean energy, so the Huang–Rhys factor is a lower bound. In our tests of an earlier version of this method in GaN, emission peaks were 0.15 to 0.9 eV too low, or 4 to 26% of its gap.", "At a charge of +5 the correction for the cell's size is 1.4 eV. It takes the charge as a point, and hasn't been tested here at so high a charge, so what rests on that state is less sure than usual. The study stops at a charge of +5, though the defect may have more electrons to lose. So a level may be missing, and the formation energy too high where the Fermi level is low.", "With the Fermi level at the valence-band top, the formation energy is −1.53 eV at a charge of +4. By these runs that charge is never stable.", "With the Fermi level less than 0.68 eV above the valence-band top its energy is below zero, so it would form until it had pushed the Fermi level back.", "At a charge of −2 and −3, where it isn't stable, the last carriers may be the band's own, which only so small a cell holds near the defect.", "The chemical potentials rest on energies at 0 K in r²SCAN, by our DFT code, of the elements, the host and any competing phases, each relaxed within its symmetry and searched for lower magnetic states in small cells. Those phases were picked from lists of known and predicted crystals by earlier calculations and learned potentials' estimates, so one may have been missed. Unmeasured cells that seem to be only the host with a little of the guest weren't counted."], "on HSE06": ["Our DFT code then relaxed the perfect cell and nine of the defect's structures in HSE06, on the same lattice. The perfect cell's atoms moved by up to 0.01 Å, which gained 0.03 eV, and the defect's structures were given the same moves beforehand. The valence-band top and the gap of 2.27 eV are HSE06's by our DFT code for the crystal's own cell, whose atoms were relaxed likewise, but on a k-mesh and with its symmetry kept. That hardly changed the gap.", "At each structure's end our DFT code searched for a lower electronic state, with the net spin free. The atoms were held in that search, so it can miss a state that is lower only once they have moved. For the states that count it found none more than 0.03 eV lower.", "Last, this hybrid relaxed the defect straight from each supplied structure. At +5 and +4 that gave the state that counts, whose gain on relaxing is from there.", "With r²SCAN, VASP also relaxed the states that are stable or nearly so in a larger supercell, of 160 atoms whose images lie 12.9 Å apart, and corrected them likewise. That changed their energies by +0.15 eV at +5, +0.02 eV at +4, +0.03 eV at +3, −0.03 eV at +2, −0.03 eV at +1, 0.00 eV at 0 and −0.03 eV at −1. HSE06 wasn't run in that cell, and its energies at those charges are given the same changes. Any other charge takes the change of the nearest one that was repeated.", "As the Fermi level rises through the gap, the defect's charge goes from +5 to +3, then +1, then −1. (+5/+3) lies 0.54 eV above the valence-band top and 1.73 eV below the conduction-band bottom. It takes more than one electron at once (negative U), and there the charge +4 lies 1.06 eV higher. (+3/+1) lies 1.76 eV above the valence-band top and 0.51 eV below the conduction-band bottom. It takes more than one electron at once (negative U), and there the charge +2 lies 0.43 eV higher. (+1/−1) lies 2.15 eV above the valence-band top and 0.13 eV below the conduction-band bottom. It takes more than one electron at once (negative U), and there the charge 0 lies 0.12 eV higher by a hydrogen-like estimate.", "Counting from the valence-band top, the study from r²SCAN's energies, in the same gap, has (+5/+3) at 0.50 eV; (+3/+1) at 1.67 eV; (+1/−1) at 2.06 eV.", "At a charge of −1, it has 1 N at 2.00 Å. At a charge of +1, it has 2 N at 1.99 Å. At a charge of +3, it has 3 N at 1.89 to 2.00 Å. At a charge of +5, it has 5 N at 1.80 to 2.02 Å, and one Ta atom has moved 3.0 Å away from it.", "The defect's own relaxation in HSE06 gained 0.02 eV at +5, 0.07 eV at +4, 0.02 eV at +3, 0.03 eV at +2, 0.02 eV at +1, 0.02 eV at 0, 0.02 eV at −1, 0.01 eV at −2 and 0.02 eV at −3.", "The following capture's numbers are only for information, and aren't settled, since one of its two states isn't counted as stable. At a charge of +1 the defect can capture a hole from the valence-band top, which frees 1.33 eV. The atoms then move, by 2.3 amu^½ Å in mass-weighted distance, and give 0.66 eV to phonons, so the emission peaks at 0.67 eV. Of that relaxation, 0.17 eV is the correction for the cell's size, mostly for the ions' polarisation beyond it. The motion and its forces are only those within the cell. By the forces that set off that motion, the phonons' mean energy is 56 meV, and so the Huang–Rhys factor is 12. That makes the band 0.45 eV wide at half its height in the cold, and 0.51 eV at 300 K. The two states' parabolas cross 0.17 eV up, which is the classical barrier to capture without light. Any error in HSE06's gap passes into these energies. This capture is at the level (+2/+1), 1.33 eV above the valence-band top and 0.94 eV below the conduction-band bottom. That isn't among the levels above, since the state at a charge of +2 misses being stable by 0.43 eV where it comes nearest. In that state, with one unpaired electron and 32% of the atoms' spin on one As, it has 2 N at 1.93 Å.", "At a charge of +5 the correction for the cell's size is 0.2 eV. It takes the charge as a point, and hasn't been tested here at so high a charge, so what rests on that state is less sure than usual. The study stops at a charge of +5, though the defect may have more electrons to lose. So a level may be missing where the Fermi level is low."], "on DD-RSH-CAM": ["Our DFT code then relaxed the perfect cell and nine of the defect's structures in DD-RSH-CAM, on the same lattice. The perfect cell's atoms moved by up to 0.01 Å, which gained 0.04 eV, and the defect's structures were given the same moves beforehand. The valence-band top and the gap of 2.31 eV are DD-RSH-CAM's by our DFT code for the crystal's own cell, whose atoms were relaxed likewise, but on a k-mesh and with its symmetry kept. That widened the gap by 0.01 eV. DD-RSH-CAM's share of exact exchange falls from 100% at short range to 11% at long range, which is the inverse of the crystal's electronic permittivity, and is half way between at 0.3 Å. Where a band edge is made of d levels whose shell isn't full, DD-RSH-CAM's gap can be far too wide: by 1 to 3 eV in the monoxides from MnO to NiO (Liu et al., 2020, J. Phys.: Condens. Matter 32, 015502). In our tests it is 0.7 eV too wide in TiO₂, whose shell is empty, and in LiCoO₂, whose cobalt has no moment, it is 6.5 eV where HSE06 gives 4.2.", "At each structure's end our DFT code searched for a lower electronic state, with the net spin free. The atoms were held in that search, so it can miss a state that is lower only once they have moved. For the states that count it found none more than 0.03 eV lower.", "Last, this hybrid relaxed the defect straight from each supplied structure. At +5 and +4 that gave the state that counts, whose gain on relaxing is from there.", "With r²SCAN, VASP also relaxed the states that are stable or nearly so in a larger supercell, of 160 atoms whose images lie 12.9 Å apart, and corrected them likewise. That changed their energies by +0.15 eV at +5, +0.02 eV at +4, +0.03 eV at +3, −0.03 eV at +2, −0.03 eV at +1, 0.00 eV at 0 and −0.03 eV at −1. DD-RSH-CAM wasn't run in that cell, and its energies at those charges are given the same changes. Any other charge takes the change of the nearest one that was repeated.", "As the Fermi level rises through the gap, the defect's charge goes from +5 to +3, then +1, then −1. (+5/+3) lies 0.60 eV above the valence-band top and 1.71 eV below the conduction-band bottom. It takes more than one electron at once (negative U), and there the charge +4 lies 1.00 eV higher. (+3/+1) lies 1.81 eV above the valence-band top and 0.50 eV below the conduction-band bottom. It takes more than one electron at once (negative U), and there the charge +2 lies 0.44 eV higher. (+1/−1) lies 2.20 eV above the valence-band top and 0.11 eV below the conduction-band bottom. It takes more than one electron at once (negative U), and there the charge 0 lies 0.11 eV higher by a hydrogen-like estimate.", "Counting from the valence-band top, the study from r²SCAN's energies, in HSE06's gap of 2.3 eV, has (+5/+3) at 0.50 eV; (+3/+1) at 1.67 eV; (+1/−1) at 2.06 eV. That puts (+5/+3) 1.77 eV, (+3/+1) 0.60 eV and (+1/−1) 0.21 eV below HSE06's conduction-band bottom.", "At a charge of −1, it has 1 N at 2.00 Å. At a charge of +1, it has 2 N at 1.98 Å. At a charge of +3, it has 3 N at 1.87 to 1.98 Å. At a charge of +5, it has 5 N at 1.79 to 2.02 Å, and one Ta atom has moved 3.0 Å away from it.", "At a charge of −3 it can rearrange, but the best such structure that was found misses being stable by 0.79 eV where it comes nearest: it has 8 N at 2.53 to 3.06 Å and 5 Ta at 2.57 to 2.99 Å.", "The defect's own relaxation in DD-RSH-CAM gained 0.02 eV at +5, 0.08 eV at +4, 0.03 eV at +3, 0.03 eV at +2, 0.03 eV at +1, 0.02 eV at 0, 0.03 eV at −1, 0.01 eV at −2 and 0.03 eV at −3.", "The following capture's numbers are only for information, and aren't settled, since one of its two states isn't counted as stable. At a charge of +1 the defect can capture a hole from the valence-band top, which frees 1.38 eV. The atoms then move, by 2.3 amu^½ Å in mass-weighted distance, and give 0.65 eV to phonons, so the emission peaks at 0.73 eV. Of that relaxation, 0.17 eV is the correction for the cell's size, mostly for the ions' polarisation beyond it. The motion and its forces are only those within the cell. By the forces that set off that motion, the phonons' mean energy is 55 meV, and so the Huang–Rhys factor is 12. That makes the band 0.44 eV wide at half its height in the cold, and 0.50 eV at 300 K. The two states' parabolas cross 0.20 eV up, which is the classical barrier to capture without light. Any error in DD-RSH-CAM's gap passes into these energies. This capture is at the level (+2/+1), 1.38 eV above the valence-band top and 0.93 eV below the conduction-band bottom. That isn't among the levels above, since the state at a charge of +2 misses being stable by 0.44 eV where it comes nearest. In that state, with one unpaired electron and 31% of the atoms' spin on one As, it has 2 N at 1.93 Å.", "At a charge of +5 the correction for the cell's size is 0.2 eV. It takes the charge as a point, and hasn't been tested here at so high a charge, so what rests on that state is less sure than usual. The study stops at a charge of +5, though the defect may have more electrons to lose. So a level may be missing where the Fermi level is low.", "The level (+1/−1) lies so near the conduction-band bottom that the charge −1 may not be stable."]}, "run_times": ["HSE06 single point, with a search for lower states, in our DFT code, 2 runs (80 to 81 atoms): 618 to 720 s each on 8 vCPUs (AMD EPYC).", "HSE06 relaxation, with a search for lower states, in our DFT code, 8 runs (80 to 81 atoms): 414 to 2,633 s each on 8 vCPUs (AMD EPYC, Intel Xeon).", "HSE06 band edges of the host in our DFT code (16 atoms): 33 s on 16 vCPUs (AMD EPYC).", "HSE06 relaxation of the host's own cell in our DFT code (16 atoms): 104 s on 8 vCPUs (AMD EPYC).", "HSE06 band edges of the host in our DFT code (16 atoms): 78 s on 8 vCPUs (AMD EPYC).", "DD-RSH-CAM single point, with a search for lower states, in our DFT code, 2 runs (80 to 81 atoms): 937 to 1,156 s each on 8 vCPUs (AMD EPYC).", "DD-RSH-CAM relaxation, with a search for lower states, in our DFT code, 8 runs (80 to 81 atoms): 778 to 4,050 s each on 8 vCPUs (AMD EPYC, Intel Xeon).", "DD-RSH-CAM band edges of the host in our DFT code (16 atoms): 43 s on 16 vCPUs (AMD EPYC).", "DD-RSH-CAM relaxation of the host's own cell in our DFT code (16 atoms): 138 s on 8 vCPUs (AMD EPYC).", "DD-RSH-CAM band edges of the host in our DFT code (16 atoms): 245 s on 8 vCPUs (Intel Xeon).", "HSE06 relaxation, with a search for lower states, in our DFT code, 2 runs (81 atoms): 31 to 37 s each on one H100.", "DD-RSH-CAM relaxation, with a search for lower states, in our DFT code, 2 runs (81 atoms): 43 to 65 s each on one H100.", "HSE06 single point of a reference in our DFT code (2 atoms): 65 s on 8 vCPUs (AMD EPYC).", "r²SCAN single point, with a search for lower states, in our DFT code, 5 runs (80 to 81 atoms): 58 to 272 s each on 8 vCPUs (AMD EPYC, Intel Xeon).", "r²SCAN single point of a reference in our DFT code (2 atoms): 7 s on 8 vCPUs (AMD EPYC)."]}